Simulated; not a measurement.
{"formula": "Cr3IrN", "space_group": "Pm-3m", "property": "orbital make-up of the electronic states", "method": {"name": "r²SCAN, with Löwdin's projections of the states", "program": "our DFT code", "known_error": "In our tests on 61 crystals, our DFT code and VASP agreed within 0.05 eV on a centre and 1 point on a share nine times in ten, but another choice of orbitals often changes a share by 10 to 60% of itself, and typically moves a centre by 0.1 eV, or by 0.3 for an early metal's d and 0.7 for a metal's p."}, "notes": ["Our DFT code projects the states on free atoms' orbitals, made orthogonal by Löwdin's method, and our own script averages over energy, so counts and shares are approximate.", "A shell's centre is the mean energy of the middle 80% of its filled states, over all its element's atoms, and its marks are the means around their 10% and 90% points. Its count includes its share of the bonds, so a formally empty shell has one too.", "What a shell has below the lowest energy that is counted, as in the 2s bands of N, O and F, is left out, so its count can be short.", "Energies are from the Fermi level, and states are counted down to −12 eV. A shell may have gaps between its marks, so its centre is a mean and needn't be a level. Weight in a distant band can pull a mark far out, and the centre too.", "Densities of states are of both spins, and are converged to about 5%, except beside narrow peaks and in dips. Those at the Fermi level are averaged over about 0.1 eV, so beside a steep edge they take in its tail.", "The rest of the states lies in shells that aren't named, such as most elements' outer s, or in no orbital, as between the atoms. Most metals' empty p shells aren't projected on, so their neighbours' counts and shares take in part of that weight.", "These states are calculated without spin–orbit coupling, which would split Ir 5d.", "The remaining notes are on the crystal's structure and ground state.", "r²SCAN can give a metal moments that are too large, or that the real one lacks, and can choose the wrong order.", "r²SCAN puts the magnetic metals Cr, Fe and Co too low in energy beside many of their compounds, so this crystal's energy above the hull may be too high."], "caution": "The crystal's structure or ground state is in some doubt; see the notes after the results.", "structure": {"cell": {"a": 3.879}, "sites": [["Cr", "3c", 0, 0.5, 0.5], ["Ir", "1a", 0, 0, 0], ["N", "1b", 0.5, 0.5, 0.5]], "relaxed_in": "r²SCAN", "starting_structure": "a calculated one from the Materials Project"}, "values": {"filled_shells": {"Cr 3d": {"electrons_per_atom": 4.8, "centre_eV": -2.4, "lower_mark_eV": -5.8, "upper_mark_eV": -0.5}, "Ir 5d": {"electrons_per_atom": 8.0, "centre_eV": -2.74, "lower_mark_eV": -4.3, "upper_mark_eV": -0.8}, "N 2p": {"electrons_per_atom": 4.2, "centre_eV": -6.33, "lower_mark_eV": -7.7, "upper_mark_eV": -3.3}}, "states_at_the_fermi_level_per_eV_per_atom": 0.59, "mean_states_per_eV_per_atom_in_ranges_from_the_fermi_level": {"−1.5 to 0 eV": 1.05, "−0.3 to 0 eV": 0.74, "0 to 0.3 eV": 0.56, "0 to 1.5 eV": 0.68}, "shares_at_the_fermi_level_percent": {"Cr 3d": 66, "Ir 5d": 19, "N 2p": 7, "the rest": 8}, "states_at_the_fermi_level_per_eV_per_atom_of_its_element": {"Cr 3d": 0.65, "Ir 5d": 0.56, "N 2p": 0.2}}, "ground_state": {"method": "r²SCAN", "program": "our DFT code", "energy_above_hull_meV_per_atom": 94, "magnetic_order": "ferrimagnetic"}, "notes_on_the_results": {"notes": ["Within 1.5 eV of the Fermi level the density of states, per eV and atom and averaged over about 0.1 eV, is highest (1.25) at −1.00 eV. Within 1.5 eV of the Fermi level it is lowest (0.52) at +1.10 eV.", "The remaining notes are on the crystal's structure and ground state.", "In its magnetic order, a distortion strains the crystal by up to 0.2%, which is averaged out in the structure that is given."]}, "run_times": {"this_property": ["Our DFT code, r²SCAN single point with density of states (5 atoms, 9×9×9 k-mesh, 17×17×17 k-mesh for the density of states, spin-polarised): 21 s on 16 vCPUs (AMD EPYC)."]}}